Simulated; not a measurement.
{"formula": "TlGaSe2", "space_group": "C2/c", "property": "relaxed structure and ground state", "method": {"name": "RPBE", "program": "dft", "in_general": "The crystal is relaxed with density functional theory in a plane-wave PAW code, using RPBE, a GGA functional, with spin. DFT starts from a learned potential's guess (PET-MAD or PET-OMat) where that lies near the starting structure, and from the starting structure too where the guess goes far. A few collinear magnetic orders are tried wherever a moment survives, and the relaxation keeps the starting symmetry unless such an order lowers it. All this is at 0 K, for perfectly ordered crystals, without zero-point energy, spin–orbit coupling, a Hubbard U or long-range dispersion forces.", "caveats": ["Spin–orbit coupling, which is left out, may narrow this gap. In our tests on 202 insulators with thallium, pooled over methods from PBE and r²SCAN to hybrids and G₀W₀, it took 0.15 eV off the gap in the median, and up to 1.0."]}, "values": {"volume_Å3_per_atom": 33.32, "density_g_per_cm3": 5.38, "formation_energy_eV_per_atom": -0.588, "band_gap_eV": 1.76, "least_direct_gap_eV": 1.76, "magnetic_order": "none"}, "structure": {"cell": {"a": 11.25, "b": 11.309, "c": 17.031, "beta": 100.19}, "sites": [["Tl", "8f", -0.0061, 0.1546, 0.4006], ["Tl", "8f", 0.1845, 0.4861, 0.1218], ["Ga", "8f", 0.1045, 0.1777, 0.6706], ["Ga", "8f", 0.1419, 0.4221, 0.8322], ["Se", "4e", 0, 0.442, 0.25], ["Se", "4e", 0, 0.954, 0.25], ["Se", "8f", 0.033, 0.3078, 0.9214], ["Se", "8f", 0.2023, 0.047, 0.5824], ["Se", "8f", 0.2419, 0.1976, 0.2479]], "relaxed_in": "RPBE", "starting_structure": "a measured one from the Crystallography Open Database", "before_relaxation": {"space_group": "C2/c", "cell": {"a": 10.779, "b": 10.776, "c": 15.663, "beta": 99.99}, "sites": [["Tl", "8f", 0.0353, 0.1891, 0.386], ["Tl", "8f", 0.2156, 0.4377, 0.1136], ["Ga", "8f", 0.1, 0.191, 0.662], ["Ga", "8f", 0.145, 0.438, 0.839], ["Se", "4e", 0, 0.426, 0.25], ["Se", "4e", 0, 0.946, 0.25], ["Se", "8f", 0.048, 0.312, 0.938], ["Se", "8f", 0.207, 0.062, 0.571], ["Se", "8f", 0.238, 0.19, 0.248]]}}, "measured": ["The calculation began from the structure of COD 4000782 (Johnsen et al., Chemistry of Materials, 2011, doi:10.1021/cm200946y)."], "notes_on_the_results": {"notes": ["Relaxed TlGaSe₂: space group C2/c, 32 atoms in the primitive cell, 33.32 Å³ per atom, 5.38 g/cm³", "Neighbours: Tl1 has 5 Se at 3.22 to 3.74 Å [2 more Se at 4.15 to 4.17 Å]. Tl2 has 7 Se (3 at 3.27 to 3.37 and 4 at 3.84 to 4.07 Å) and 1 Ga at 3.84 Å [1 more Se at 4.75 Å]. Ga1 and Ga2 have 4 Se at 2.45 to 2.51 Å [GaSe₄ tetrahedron, angles 104 to 115°]. Se1 and Se3 have 2 Ga at 2.47 to 2.48 Å (103 to 104° apart) and 2 Tl at 3.31 to 3.55 Å. Se2 has 2 Ga at 2.45 Å (105° apart) and 4 Tl (2 at 3.43 and 2 at 3.84 Å). Se4 has 2 Ga at 2.50 and 2.51 Å (109° apart) and 2 Tl at 3.22 and 3.74 Å. Se5 has 2 Ga at 2.46 Å (104° apart) and 3 Tl (1 at 3.27, 1 at 3.36 and 1 at 3.90 Å). The shortest Ga–Ga distance is 3.86 Å.", "DFT ends in this structure from the starting structure. From a learned potential's guess it ends with 20 of the 32 atoms over 0.15 Å from their places here, by up to 1.30 Å for Tl. That is 8 meV higher for all 32 atoms together.", "Formation energy: −0.588 eV per atom, from hcp Tl (space group P6_3/mmc), α-Ga (space group Cmce) and trigonal Se (space group P3_121).", "Magnetism: no moments survive from a start with parallel spins.", "Band gap (RPBE): 1.76 eV, direct, at Γ. Spin–orbit coupling, which is left out, may narrow this gap. In our tests on 202 insulators with thallium, pooled over methods from PBE and r²SCAN to hybrids and G₀W₀, it took 0.15 eV off the gap in the median, and up to 1.0."]}, "run_times": {"this_calculation": ["The learned potential PET-MAD, first guess at the structure, which DFT may not use (32 atoms): 17 s on 4 vCPUs (Intel Xeon).", "RPBE single point, 2 runs (32 atoms, 16 k-points, spin-polarised): 17 to 53 s each on 16 vCPUs.", "RPBE relaxation, 7 runs (32 atoms): from 10 s (9 k-points, 2 steps) to 84 s (9 k-points, 11 steps) on 16 vCPUs, summing to 4.5 min.", "RPBE single point with band energies, 3 runs (32 atoms, 9 k-points): from 16 s (bands at 15 k-points) to 33 s (bands at 32 k-points) on 16 vCPUs (AMD EPYC), summing to 68 s.", "Together these used 1.8 vCPU-hours."]}}